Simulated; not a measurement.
{"series": "The residual resistivity of aluminides with vacancies on sites of the other element, about 12 for each 100 of all the crystal's sites", "what_changes": "the host", "about": "These values are gathered from the members' own records, and the series may have further members that aren't given here. A pair of members is compared in the methods that have both. The methods disagree on it if two put it in opposite orders, each by more than any stated margin, and it's otherwise too close to tell if one is within that margin. Signs are counted likewise. A percentage is null where the mean size is within the margin. Agreement between methods doesn't show that they're right.", "quantities": [{"quantity": "the residual resistivity, in µΩ·cm", "methods_and_checks": ["The Kubo–Greenwood formula on plane-wave DFT in VASP, with our own extrapolation from an added scattering rate η to none, in three random supercells of about 200 sites, with their atoms at rest after relaxations by a learned potential and then PBEsol. The cells' scatter leaves a value unsure by several per cent or more, in all the methods alike, so close members' order is unsure. We didn't calculate whether a crystal would hold so much disorder. We compared about 680 of our results with about 3 defects for each 100 sites, in PBEsol, with the dilute limit by another method and program, which they needn't match exactly. In hosts with ample carriers, about 530 defects with no spin gave a median of 0.99 times that limit, with four fifths between 0.78 and 1.22 times, and all between 0.3 and 2.5. Another 70 weak scatterers, whose limit is under 5 µΩ·cm, gave 0.8 to 2.3 times, and 34 that were run with spin 0.2 to 1.9. In semimetals and other hosts with few carriers, 46 gave 0.1 to 3.3 times. That leaves out the cases that we call unresolved and ten whose guests lay in another place, and no larger amount was compared. The functionals share these errors, so their spread is no bound on them. This method narrowly passed its lab check on crystals. r²SCAN (or PBEsol, for three with moments) was off by a factor of 1.32 on average, where our limit for passing is 1.35, against the measured residual resistivities of 21 crystals with 2 to 26% of vacancies or solutes. It gave 0.6 to 1.3 times the measured value, but 3.5 times for one nitride whose perfect crystal is unstable. It put in the right order all ten pairs that differ only in amount, and whose measured values differ by over 20%. None had interstitials or exchanged atoms, and none was of NiAl, TiN, Ru, Mo, Rh or Ir."], "members": [{"member": "Al3Nb (D022), with 12.0 for each 100 of all its sites, which is 48% of its Nb sites", "note": "The perfect crystal should give zero, but gives 37 µΩ·cm in r²SCAN, 58 µΩ·cm in PBEsol and 57 µΩ·cm in LDA, as the fit can take low transitions between a crystal's own bands for scattering. So the method may not resolve this value, which could be much too high. The perfect crystal has few or slow carriers, which so few k-points sample poorly, so with few or weak defects the value may be off severalfold. A cell changed its shape by 7%, which a film's surroundings might not allow.", "r²SCAN": 176.0, "PBEsol": 171.0, "LDA": 171.0}, {"member": "Al3Sc (L12), with 12.0 for each 100 of all its sites, which is 48% of its Sc sites", "r²SCAN": 70.2, "PBEsol": 70.9, "LDA": 71.8}, {"member": "Al3Ti (D022), with 12.0 for each 100 of all its sites, which is 48% of its Ti sites", "note": "In the relaxation up to 15 of a cell's atoms on sites moved by over 0.6 Å, so many of its defects may have changed their form, and the name says only how they began. A cell changed its shape by 6%, which a film's surroundings might not allow.", "r²SCAN": 122.0, "PBEsol": 120.0, "LDA": 121.0}, {"member": "Al3Zr (D023), with 12.0 for each 100 of all its sites, which is 48% of its Zr sites", "note": "A cell changed its shape by 5%, which a film's surroundings might not allow.", "r²SCAN": 146.0, "PBEsol": 140.0, "LDA": 139.0}, {"member": "CoAl (CsCl type), with 11.8 for each 100 of all its sites, which is 24% of its Co sites", "note": "Its moments began parallel, and its electrons' spins never flip. Unaligned moments or spin–orbit coupling could raise the value. r²SCAN tends to overestimate metals' moments.", "PBEsol": 107.0, "r²SCAN": 110.0, "LDA": 104.0}, {"member": "CuAl (space group C2/m), with 12.0 for each 100 of all its sites, which is 24% of its Cu sites", "r²SCAN": 26.6, "PBEsol": 24.8, "LDA": 24.7}, {"member": "CuAl2 (θ phase), with 11.9 for each 100 of all its sites, which is 36% of its Cu sites", "note": "A cell changed its shape by 6%, which a film's surroundings might not allow.", "r²SCAN": 14.9, "PBEsol": 13.8, "LDA": 13.7}, {"member": "IrAl (CsCl type), with 11.8 for each 100 of all its sites, which is 24% of its Ir sites", "note": "Spin–orbit coupling, which these values lack, raised the resistivity of a lone defect of their sort by 69% in our other runs.", "r²SCAN": 130.0, "PBEsol": 131.0, "LDA": 131.0}, {"member": "Mo3Al (A15), with 12.0 for each 100 of all its sites, which is 16% of its Mo sites", "r²SCAN": 161.0, "PBEsol": 155.0, "LDA": 153.0}, {"member": "Ni2Al3 (D513), with 12.0 for each 100 of all its sites, which is 30% of its Ni sites", "r²SCAN": 54.8, "PBEsol": 49.2, "LDA": 48.4}, {"member": "Ni3Al (L12), with 12.0 for each 100 of all its sites, which is 16% of its Ni sites", "note": "In r²SCAN the cells differ so much that the value is over 15% unsure. Its moments began parallel, and its electrons' spins never flip. Unaligned moments or spin–orbit coupling could raise the value. r²SCAN tends to overestimate metals' moments. Any ferromagnetism of this crystal is weak, depends on the functional, and may not be the real crystal's. A cell changed its shape by 4%, which a film's surroundings might not allow.", "PBEsol": 68.5, "r²SCAN": 66.3, "LDA": 67.2}, {"member": "NiAl (CsCl type), with 11.8 for each 100 of all its sites, which is 24% of its Ni sites", "r²SCAN": 40.4, "PBEsol": 37.8, "LDA": 37.2}, {"member": "RhAl (CsCl type), with 11.8 for each 100 of all its sites, which is 24% of its Rh sites", "r²SCAN": 103.0, "PBEsol": 98.7, "LDA": 99.6}, {"member": "Ru2Al3 (Os2Al3 type), with 12.0 for each 100 of all its sites, which is 30% of its Ru sites", "r²SCAN": 165.0, "PBEsol": 160.0, "LDA": 160.0}, {"member": "RuAl (CsCl type), with 11.8 for each 100 of all its sites, which is 24% of its Ru sites", "r²SCAN": 75.2, "PBEsol": 74.6, "LDA": 74.5}, {"member": "TiAl (L10), with 11.8 for each 100 of all its sites, which is 24% of its Ti sites", "note": "These cells have no spin, though r²SCAN gives their host or guest moments in some of our other runs. So r²SCAN's value may not be for its own lowest state. In the relaxation up to 20% of a cell's atoms on sites moved by over 0.6 Å, so the lattice has partly rebuilt itself, and the name says only how it began. A cell changed its shape by 24%, which a film's surroundings might not allow. A relaxation stopped early, with forces of up to 0.11 eV/Å and pressures of up to 0.0 GPa.", "r²SCAN": 208.0, "PBEsol": 200.0, "LDA": 201.0}], "agreement": {"margin": 2.0, "all methods": {"on_each_member's_sign": {"agree": 16, "disagree": 0}, "on_each_pair's_order": {"agree": 120, "disagree": 0}}, "PBEsol against r²SCAN": {"on_each_member's_sign": {"agree": 16, "disagree": 0}, "on_each_pair's_order": {"agree": 120, "disagree": 0}, "mean_difference": -2.94, "mean_absolute_difference_as_percent_of_the_mean_size": 3.3, "mean_absolute_difference_in_changes_between_members_as_percent_of_their_mean_size": 5.1}, "LDA against r²SCAN": {"on_each_member's_sign": {"agree": 16, "disagree": 0}, "on_each_pair's_order": {"agree": 120, "disagree": 0}, "mean_difference": -3.27, "mean_absolute_difference_as_percent_of_the_mean_size": 3.6, "mean_absolute_difference_in_changes_between_members_as_percent_of_their_mean_size": 5.5}}}]}